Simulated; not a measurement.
{"formula": "Hf", "space_group": "P6_3/mmc", "property": "relaxed structure and ground state", "method": {"name": "PBE0", "program": "dft", "in_general": "The crystal is relaxed with density functional theory in a plane-wave PAW code, using PBE0, a hybrid functional with a quarter of exact exchange, with spin. DFT starts from a learned potential's guess (PET-MAD or PET-OMat) where that lies near the starting structure, and from the starting structure too where the guess goes far. A few collinear magnetic orders are tried wherever a moment survives, and the relaxation keeps the starting symmetry unless such an order lowers it. All this is at 0 K, for perfectly ordered crystals, without zero-point energy, spin–orbit coupling, a Hubbard U or long-range dispersion forces. Here r²SCAN relaxes each crystal first and searches its magnetic orders. PBE0 then relaxes it again on a coarser k-mesh, and its energy is corrected to the usual mesh by the change that r²SCAN shows between the two. In HSE06, where we tested it, that leaves an error of about 2 meV per atom in an insulator, and up to 20 in a metal. Where both functionals give a crystal no moments and a gap of over 0.15 eV, and r²SCAN shows that the coarser mesh displaces its structure, that is corrected in the same way."}, "notes": ["PBE0 began from r²SCAN's result, and ran on a coarser k-mesh. Its energy is corrected to the usual mesh by the change that r²SCAN shows between the two, which in a metal leaves it uncertain by 5 to 20 meV per atom."], "values": {"volume_Å3_per_atom": 22.79, "density_g_per_cm3": 13.0, "formation_energy_eV_per_atom": 0.0, "band_gap_eV": 0.0, "magnetic_order": "none"}, "structure": {"cell": {"a": 3.22, "c": 5.078}, "sites": [["Hf", "2c", "1/3", "2/3", 0.25]], "relaxed_in": "PBE0", "starting_structure": "a measured one from the Crystallography Open Database", "before_relaxation": {"space_group": "P6_3/mmc", "cell": {"a": 3.196, "c": 5.051}, "sites": [["Hf", "2c", "1/3", "2/3", 0.25]]}}, "measured": ["Measured at an unlisted temperature: a = 3.196 Å and c = 5.051 Å (Russell, Journal of Applied Physics 24, 232, 1953; COD 1539076). The relaxed volume is 2.0% larger."], "notes_on_the_results": {"notes": ["Relaxed Hf: space group P6_3/mmc, 2 atoms in the primitive cell, 22.79 Å³ per atom, 13.00 g/cm³", "Neighbours: Hf has 12 Hf (6 at 3.15 and 6 at 3.22 Å) [anticuboctahedron].", "Formation energy: 0.000 eV per atom, from hcp Hf (space group P6_3/mmc).", "Magnetism: no moments. No lower state with moments came from a search in r²SCAN.", "r²SCAN had relaxed the crystal to 22.36 Å³ per atom.", "Band gap (PBE0): none, so it is a metal."]}, "run_times": {"this_calculation": ["r²SCAN single point, 5 runs (2 atoms): from 2 s (1,152 k-points) to 21 s (1,521 k-points, spin-polarised, light settings) on 4 vCPUs (AMD EPYC), summing to 39 s.", "r²SCAN relaxation, 2 runs (2 atoms): 34 s (2,560 k-points, 5 steps) and 43 s (5,733 k-points, 4 steps) on 4 vCPUs.", "PBE0 relaxation (2 atoms, 1,152 k-points, 4 steps): 6.9 min on 16 vCPUs (Intel Xeon).", "Together these used 2.0 vCPU-hours."]}}